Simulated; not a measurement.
{"series": "Guests making the same hops into vacancies of amorphous Ta₄N₅, in which only the guest changes", "guest": "W", "host": "amorphous Ta₄N₅", "what": "One W atom on a site of Ta, hopping into a vacancy of that site's element beside it. A real glass needn't diffuse by vacancies, which can close up, above all when it's warm.", "method": "Plane-wave PAW DFT in our DFT code, in neutral cells at the host's own lattice, with a Gaussian smearing of 0.1 eV and no vibrational terms. r²SCAN relaxed the atoms to about 0.025 eV/Å, and ran climbing-image elastic bands to 0.06, at the one k-point (¼, ¼, ¼) and without the program's default test that a top has only one unstable direction. Its energies are single points with a search for lower electronic states, on a shifted 2×2×2 mesh, with a smooth cutoff centred on 510 eV, and are extrapolated to no smearing. PBEsol and RPBE have the same structures, scaled to the host's volume in that functional, with no relaxation or search of their own, so a very low barrier can come out negative. They start from r²SCAN's state, or for a foreign guest from V to Ni afresh, with a moment on it.", "search": "The learned potential PET-MAD-S 1.6 tried 24 random vacancies, each with up to three of its nearest like atoms. 24 stayed open at both ends of a hop with a barrier, and each took its easiest such hop. r²SCAN ran 12 of them for the host's own atom, and these are among those that it confirmed. So they aren't a fair sample of all its sites, and probably favour that atom over a guest. A guest starts from that atom's band. The potential also relaxed three bowed paths for it, and r²SCAN ran the lowest that went another way, if that was about as low. Other neighbours' hops, and the vacancy's way back round the guest, weren't tried.", "definitions": "The substitution energy is that of exchanging a host atom for the guest, with both elements as reservoirs. It and the binding count from any lower state to which the host relaxed once its atom was put back (host_settled_by_eV). A vacancy's formation energy is against its own element too. The binding is positive where the guest makes the vacancy cheaper to form. The barrier is the path's top over its start. The activation over the host's own atom is the guest's barrier, less that atom's on the same hop and less the binding. An element's reference is its crystal, relaxed in each functional: body-centred cubic W; body-centred cubic Ta. A rate is (kT/h) exp(−barrier/kT), with that prefactor assumed, for a guest that is already at the start. It ignores the hop back, and so is no rate of diffusion. Neighbours lie within 0.45 Å of the sum of the two covalent radii. Charges and volumes are Bader's, and are null where the program warned of unstable basins at or beside the guest, and for Be, whose charges proved erratic. Moments are Hirshfeld's, and in a host that is otherwise no magnet a small one on the cell alone may be an artefact. atoms_near lists those within 3.6 Å of the guest, by their x, y and z from it in Å. band is at the one k-point, and gives each image's distance of the guest from its start in Å, and its energy in eV. Of the other bands, an unfinished one was usually stopped as too high, so its top is no saddle, and one to no well ends under 0.05 eV below its top. band's_warnings are the program's own codes. estimated_change_at_a_relaxed_volume_eV comes from the pressures and the bulk modulus, and isn't included in any value.", "lab_check": "This sort of host hasn't been checked. In metallic glasses, changes between guests in the main method's mean activation over the host's own atom missed those in measured activation energies of diffusion by 105% of their size.", "known_errors": "Sites differ, and one guest's barriers in one host scatter by a median 60% of their mean. A missed path leaves a barrier too high. Twice as many bowed paths from another seed moved 48 barriers by a mean of 0.000 eV (0.0% of their mean size). Going from the one k-point to the mesh moved 1309 barriers of voids and vacancies by a mean of 0.05 eV (5% of their mean size), and a 3×3×3 mesh then moved 16 voids' barriers by a mean of 0.02 eV (1% of their mean size). VASP's r²SCAN, on the same structures, differed from 23 barriers by a mean of 0.005 eV (0.5% of their mean size). The test of a top's order left 13 voids' barriers unchanged, 12 of them in metallic glasses. Three more, in trial cells of nitrides, gave no comparison, as the repeat found a lower start. No larger cell was tried.", "the_host": {"cells": "3 periodic cells with no surface, chosen from four or five for a low energy and no strong Bragg peak, though so small a cell can be partly ordered or demixed. Learned potentials quenched them from the melt (NEP89, under 1 GPa, at about 600 K/ps), with springs to keep hot anions from pairing. The learned PET-MAD-S 1.6 annealed each briefly and kept whichever of 330 or more local disturbances, swaps of unlike atoms among them, lowered it, and r²SCAN relaxed it to about zero stress. Such a glass can still settle further, and a deposited film can be more porous, less pure or crystalline.", "atoms_in_a_cell": {"N": 65, "Ta": 52}, "in_r²SCAN_without_spin": {"density_g_cm3": 12.26, "one_cell's_rough_bulk_modulus_GPa": 240, "states_at_the_Fermi_level_per_eV_and_atom": 0.22, "mean_Bader_charges_e": {"N": -1.66, "Ta": 2.08}}}, "over_the_hops": {"on_Ta_sites": {"substitution_energy_eV": {"count": 4, "mean": {"r²SCAN": 1.76, "RPBE": 1.61}, "r²SCAN's_range": [1.46, 2.05], "r²SCAN's_standard_error": 0.12, "methods'_agreement_beyond_0.05_eV": {"on_each_member's_sign": {"agree": 4, "disagree": 0}, "on_each_pair's_order": {"agree": 6, "disagree": 0}}}, "activation_over_the_host's_own_atom_eV": {"count": 4, "mean": {"r²SCAN": 0.41, "PBEsol": 0.31, "RPBE": 0.36}, "r²SCAN's_range": [0.29, 0.49], "r²SCAN's_standard_error": 0.05, "methods'_agreement_beyond_0.05_eV": {"on_each_member's_sign": {"agree": 4, "disagree": 0}, "on_each_pair's_order": {"agree": 4, "disagree": 0, "too_close_to_tell": 2}}}}}, "hops": [{"hop": 1, "cell": 1, "between_sites_of": "Ta", "substitution_energy_eV": {"r²SCAN": 2.05, "PBEsol": 1.85, "RPBE": 1.86}, "activation_over_the_host's_own_atom_eV": {"r²SCAN": 0.47, "PBEsol": 0.4, "RPBE": 0.42}, "barrier_of_the_host's_own_atom_eV": {"r²SCAN": 1.34, "PBEsol": 1.49, "RPBE": 1.34}, "vacancy's_formation_energy_with_no_guest_eV": {"PBEsol": 1.95, "RPBE": 0.97}, "in_r²SCAN": {"with_no_vacancy": {"distance_from_the_site_Å": 0.1, "neighbours": {"N": {"count": 6, "shortest_Å": 2.01, "mean_Å": 2.16}, "Ta": {"count": 9, "shortest_Å": 2.82, "mean_Å": 3.22}}, "charge_e": 1.81, "volume_Å³": 12.7, "moment_μB": 0.0}, "at_the_start": {"neighbours": {"N": {"count": 6, "shortest_Å": 1.96, "mean_Å": 2.16}, "Ta": {"count": 9, "shortest_Å": 2.91, "mean_Å": 3.34}}, "charge_e": 2.04, "volume_Å³": 12.7, "moment_μB": 0.0}, "at_the_top": {"neighbours": {"N": {"count": 6, "shortest_Å": 1.89, "mean_Å": 2.18}, "Ta": {"count": 8, "shortest_Å": 3.12, "mean_Å": 3.34}}, "charge_e": 2.21, "volume_Å³": 12.4, "moment_μB": 0.6, "cell's_moment_μB": 0.5, "moment's_size_in_each_method_μB": {"r²SCAN": 0.6, "PBEsol": 0.0, "RPBE": 0.3}, "atoms_near": "N -0.86 1.38 -0.97; N 0.50 -1.32 1.48; N 0.60 1.42 1.41; N -0.48 -1.89 -0.89; N -1.94 -0.11 1.25; N 2.03 1.14 -1.19; Ta 1.16 -2.89 0.12; Ta -1.35 -1.54 2.41; Ta 1.49 0.06 2.80; N 2.48 -1.72 -1.14; Ta 2.48 2.12 0.57; Ta 0.57 2.81 -1.67; Ta -1.60 1.39 2.68; N 0.46 -0.47 -3.38; Ta -1.15 1.02 -3.15; N -1.91 2.75 1.25"}, "moving_most_across_the_top": "the guest", "at_the_end": {"neighbours": {"N": {"count": 5, "shortest_Å": 1.88, "mean_Å": 2.01}, "Ta": {"count": 8, "shortest_Å": 2.95, "mean_Å": 3.32}}, "charge_e": 2.36, "volume_Å³": 11.5, "moment_μB": 0.0}, "jump_Å": 1.94, "neighbours_left_behind": 9, "other_atoms_that_moved_over_1_Å": [], "band": [[0.0, 0.0], [0.2, 0.18], [0.4, 0.77], [0.8], [1.4, 0.65], [1.4, 0.58], [1.6, 0.54], [1.9, 0.52]], "moved_with_spin": false, "rise_in_the_cell's_pressure_from_start_to_top_GPa": 0.32, "estimated_change_at_a_relaxed_volume_eV": {"barrier": 0.01}}}, {"hop": 2, "cell": 1, "between_sites_of": "Ta", "substitution_energy_eV": {"r²SCAN": 1.46, "PBEsol": 1.4, "RPBE": 1.36}, "activation_over_the_host's_own_atom_eV": {"r²SCAN": 0.38, "PBEsol": 0.33, "RPBE": 0.33}, "barrier_of_the_host's_own_atom_eV": {"r²SCAN": 0.24, "PBEsol": 0.23, "RPBE": 0.36}, "vacancy's_formation_energy_with_no_guest_eV": {"r²SCAN": 3.36, "PBEsol": 3.97, "RPBE": 2.84}, "in_r²SCAN": {"with_no_vacancy": {"distance_from_the_site_Å": 0.0, "neighbours": {"N": {"count": 5, "shortest_Å": 2.15, "mean_Å": 2.23}, "Ta": {"count": 10, "shortest_Å": 2.63, "mean_Å": 3.22}}, "charge_e": 1.07, "volume_Å³": 15.4, "moment_μB": 0.0}, "at_the_start": {"neighbours": {"N": {"count": 5, "shortest_Å": 1.94, "mean_Å": 2.2}, "Ta": {"count": 10, "shortest_Å": 2.73, "mean_Å": 3.31}}, "charge_e": 1.4, "volume_Å³": 15.0, "moment_μB": 0.0, "atoms_near": "N 0.66 -1.81 -0.24; N 1.46 0.01 1.51; N 1.39 1.66 -0.60; N -2.04 -0.95 0.40; N -0.99 -0.22 -2.19; Ta -2.45 1.06 0.53; Ta 0.86 0.84 -2.45; Ta -2.09 -1.75 -1.46; Ta 2.26 1.96 1.26; Ta 2.09 -2.23 -1.29; Ta 0.26 3.42 -0.52; N -0.42 2.50 -2.39; N 2.00 -0.91 -2.79; Ta 0.89 -0.11 3.45; Ta -2.20 1.66 -2.28"}, "at_the_top": {"neighbours": {"N": {"count": 4, "shortest_Å": 1.94, "mean_Å": 2.1}, "Ta": {"count": 6, "shortest_Å": 2.84, "mean_Å": 3.12}}, "charge_e": 1.4, "volume_Å³": 15.8, "moment_μB": 0.0, "atoms_near": "N 0.42 -1.88 -0.23; N 1.38 0.70 1.25; N -2.09 -0.49 0.23; N -1.00 0.41 -2.05; Ta 0.85 1.36 -2.34; Ta -2.38 1.62 0.23; Ta 2.00 -1.59 -1.39; Ta -2.22 -1.17 -1.78; N -0.47 -0.78 2.98; N 1.70 2.60 -0.85; Ta 0.91 0.63 3.31; Ta 3.31 -0.17 1.19; N 1.97 -0.29 -2.93"}, "moving_most_across_the_top": "N, 2.3 Å from the guest", "at_the_end": {"neighbours": {"N": {"count": 5, "shortest_Å": 1.91, "mean_Å": 2.03}, "Ta": {"count": 7, "shortest_Å": 2.85, "mean_Å": 3.27}}, "charge_e": 2.17, "volume_Å³": 12.0, "moment_μB": 0.0}, "jump_Å": 2.82, "neighbours_left_behind": 10, "other_atoms_that_moved_over_1_Å": [], "band": [[0.0, 0.0], [0.4, 0.22], [0.7, 0.32], [0.9, -0.39], [1.6, -0.74], [1.7, -0.8], [1.7, -0.95], [1.9, -0.42], [2.6, -0.71], [3.0, -1.73], [2.8, -1.52]], "band's_warnings": ["neb_end_point"], "moved_with_spin": false, "rise_in_the_cell's_pressure_from_start_to_top_GPa": -1.09, "estimated_change_at_a_relaxed_volume_eV": {"barrier": -0.01}}}, {"hop": 3, "cell": 3, "between_sites_of": "Ta", "substitution_energy_eV": {"r²SCAN": 1.72, "PBEsol": 1.59, "RPBE": 1.56}, "activation_over_the_host's_own_atom_eV": {"r²SCAN": 0.49, "PBEsol": 0.38, "RPBE": 0.45}, "barrier_of_the_host's_own_atom_eV": {"r²SCAN": 0.69, "PBEsol": 0.67, "RPBE": 0.8}, "vacancy's_formation_energy_with_no_guest_eV": {"r²SCAN": 1.88, "PBEsol": 2.37, "RPBE": 1.44}, "in_r²SCAN": {"with_no_vacancy": {"distance_from_the_site_Å": 0.1, "neighbours": {"N": {"count": 5, "shortest_Å": 1.95, "mean_Å": 2.1}, "Ta": {"count": 9, "shortest_Å": 2.67, "mean_Å": 3.19}}, "charge_e": 1.59, "volume_Å³": 13.2, "moment_μB": 0.0}, "at_the_start": {"neighbours": {"N": {"count": 5, "shortest_Å": 1.91, "mean_Å": 2.04}, "Ta": {"count": 8, "shortest_Å": 2.73, "mean_Å": 3.24}}, "charge_e": 1.98, "volume_Å³": 12.5, "moment_μB": 0.0, "atoms_near": "N 1.11 -0.13 -1.55; N 0.09 1.48 1.30; N 1.29 -0.69 1.39; N -0.74 -2.02 -0.04; N -0.91 1.52 -1.26; Ta -2.47 -1.00 0.61; Ta 0.48 -2.49 1.51; Ta 0.64 0.29 2.97; Ta -2.67 1.49 -0.27; Ta 0.18 0.95 -2.99; N -2.74 0.88 1.82; N 2.79 2.13 0.31"}, "at_the_top": {"neighbours": {"N": {"count": 6, "shortest_Å": 1.88, "mean_Å": 2.21}, "Ta": {"count": 8, "shortest_Å": 2.94, "mean_Å": 3.33}}, "charge_e": 2.15, "volume_Å³": 12.7, "moment_μB": 0.0, "cell's_moment_μB": 0.5, "atoms_near": "N 0.48 -0.11 -1.81; N 0.73 -0.91 1.49; N -0.81 1.27 1.23; N 1.61 1.67 0.15; N -1.36 -2.05 -0.11; N -1.81 1.42 -1.51; Ta -0.21 0.13 2.93; Ta -0.27 -2.67 1.45; N 2.52 -1.58 -1.06; Ta 0.53 2.74 1.69; Ta -3.01 -1.22 0.54; Ta -0.68 0.85 -3.13; Ta 1.33 -1.72 -2.64"}, "moving_most_across_the_top": "the guest", "at_the_end": {"neighbours": {"N": {"count": 5, "shortest_Å": 1.86, "mean_Å": 2.0}, "Ta": {"count": 8, "shortest_Å": 2.91, "mean_Å": 3.37}}, "charge_e": 2.41, "volume_Å³": 11.3, "moment_μB": 0.0}, "jump_Å": 1.77, "neighbours_left_behind": 5, "other_atoms_that_moved_over_1_Å": [], "band": [[0.0, 0.0], [0.2, 0.18], [0.4, 0.53], [0.8, 0.98], [1.3, 0.56], [1.6, 0.09], [1.8, -0.02]], "moved_with_spin": false, "rise_in_the_cell's_pressure_from_start_to_top_GPa": -0.96, "estimated_change_at_a_relaxed_volume_eV": {"barrier": -0.03}}}, {"hop": 4, "cell": 3, "between_sites_of": "Ta", "substitution_energy_eV": {"r²SCAN": 1.81, "PBEsol": 1.69, "RPBE": 1.65}, "activation_over_the_host's_own_atom_eV": {"r²SCAN": 0.29, "PBEsol": 0.14, "RPBE": 0.23}, "barrier_of_the_host's_own_atom_eV": {"r²SCAN": 1.38, "PBEsol": 1.4, "RPBE": 1.28}, "vacancy's_formation_energy_with_no_guest_eV": {"r²SCAN": 1.38, "PBEsol": 1.85, "RPBE": 1.02}, "in_r²SCAN": {"with_no_vacancy": {"distance_from_the_site_Å": 0.1, "neighbours": {"N": {"count": 6, "shortest_Å": 2.07, "mean_Å": 2.21}, "Ta": {"count": 9, "shortest_Å": 2.82, "mean_Å": 3.15}}, "charge_e": 1.55, "volume_Å³": 13.3, "moment_μB": 0.0}, "at_the_start": {"neighbours": {"N": {"count": 6, "shortest_Å": 2.07, "mean_Å": 2.2}, "Ta": {"count": 8, "shortest_Å": 2.78, "mean_Å": 3.14}}, "charge_e": 1.66, "volume_Å³": 13.4, "moment_μB": 0.0, "atoms_near": "N 1.94 -0.16 0.70; N -0.50 0.73 1.94; N -0.25 -1.67 1.35; N -2.07 -0.06 -0.63; N 1.18 1.72 -0.79; N 0.68 -0.51 -2.27; Ta -2.24 1.40 0.90; Ta -1.54 -2.38 -0.14; Ta 2.58 0.03 -1.43; Ta -1.32 -0.46 -2.71; Ta 1.25 0.01 2.80; N 0.13 -3.03 -1.18; Ta -1.69 -0.88 2.69; Ta 2.73 1.85 0.88"}, "at_the_top": {"neighbours": {"N": {"count": 6, "shortest_Å": 1.98, "mean_Å": 2.23}, "Ta": {"count": 6, "shortest_Å": 2.63, "mean_Å": 3.03}}, "charge_e": 1.75, "volume_Å³": 12.8, "moment_μB": 0.0}, "moving_most_across_the_top": "the guest", "at_the_end": {"neighbours": {"N": {"count": 5, "shortest_Å": 1.92, "mean_Å": 2.0}, "Ta": {"count": 8, "shortest_Å": 2.93, "mean_Å": 3.2}}, "charge_e": 2.2, "volume_Å³": 11.3, "moment_μB": 0.0}, "jump_Å": 2.56, "neighbours_left_behind": 9, "other_atoms_that_moved_over_1_Å": [], "band": [[0.0, 0.0], [0.3, 0.55], [0.8, 0.96], [1.1, 0.93], [1.4, 1.61], [1.9, 1.11], [2.5, -0.26], [2.6, -0.59]], "moved_with_spin": false, "rise_in_the_cell's_pressure_from_start_to_top_GPa": 0.3, "estimated_change_at_a_relaxed_volume_eV": {"barrier": 0.0}}}], "run_times": ["r²SCAN relaxations and elastic bands in our DFT code, for a hop into a vacancy, 4 runs (116 atoms): 47 to 61 s each on one H200.", "searches for lower electronic states, and single points in r²SCAN, PBEsol and RPBE, in our DFT code, 9 runs (116 to 117 atoms): 42 to 174 s each on one H200.", "a search for paths on the learned potential PET-MAD-S 1.6, 4 runs (116 atoms): 784 to 1,248 s each on 4 vCPUs (AMD EPYC).", "r²SCAN relaxations and elastic bands in our DFT code, for a hop into a vacancy, 4 runs (116 atoms): 810 to 1,009 s each on 16 vCPUs (AMD EPYC).", "r²SCAN relaxations in our DFT code, of a guest on the host's site, 4 runs (117 atoms): 279 to 376 s each on 8 vCPUs (AMD EPYC).", "searches for lower electronic states, and single points in r²SCAN, PBEsol and RPBE, in our DFT code, 4 runs (117 atoms): 1,440 to 1,707 s each on 16 vCPUs (AMD EPYC).", "r²SCAN relaxation of an element's crystal in our DFT code, 2 runs (1 atoms): 9 to 11 s each on 8 vCPUs (AMD EPYC).", "PBEsol relaxation of an element's crystal in our DFT code, 2 runs (1 atoms): 7 to 8 s each on 8 vCPUs (AMD EPYC).", "RPBE relaxation of an element's crystal in our DFT code, 2 runs (1 atoms): 8 to 9 s each on 8 vCPUs (AMD EPYC).", "searches for lower electronic states, and single points in r²SCAN, PBEsol and RPBE, in our DFT code, 2 runs (117 atoms): 46 to 49 s each on one H100."]}